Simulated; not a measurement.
{"formula": "NaCoF6", "space_group": "R-3m", "property": "band gap", "method": {"name": "HSE06, without phonons or spin–orbit coupling", "program": "dft", "known_error": "In our tests on 44 magnetic insulators of 3d metals, HSE06 missed the measured gap, mostly an edge of absorption, by 0.7 eV on average, and was usually too wide."}, "notes": ["Whether the gap is direct is judged in the zone of the magnetic cell, which is twice as large as the crystal's primitive cell and folds its bands.", "Excitations within a partly filled d shell can absorb light far below this gap.", "The remaining notes are on the crystal's structure and ground state.", "r²SCAN+U can choose the wrong magnetic order, or give one to a crystal that really has none."], "caution": "The crystal's structure or ground state is in some doubt; see the notes after the results.", "values": {"band_gap_eV": 2.73, "gap_type": "indirect", "least_direct_gap_eV": 2.77, "sizes_of_the_largest_moments_within_atomic_spheres_μB": {"Co": 1.65}}, "structure": {"cell": {"a": 7.142, "c": 6.474}, "sites": [["Na", "3a", 0, 0, 0], ["Co", "3b", 0, 0, 0.5], ["F", "18h", 0.1143, 0.8857, 0.659]], "relaxed_in": "r²SCAN+U (U = 2.3 eV on Co)", "starting_structure": "a calculated one, made by putting other elements into a structure from the Materials Project or the Crystallography Open Database and relaxing it with the learned potential PET-OMat"}, "ground_state": {"method": "r²SCAN+U", "program": "dft", "energy_above_hull_meV_per_atom": 19, "band_gap_eV": 1.29, "magnetic_order": "antiferromagnetic"}, "notes_on_the_results": {"notes": ["The remaining notes are on the crystal's structure and ground state.", "Another structure of this formula, one from OQMD in space group P-1, lies 15 meV per atom below the crystal."]}, "run_times": {"this_property": ["HSE06 single point with band energies (16 atoms, 50 k-points, bands at 2 k-points, spin-polarised): 43 s on 16 vCPUs (Intel Xeon)."]}}